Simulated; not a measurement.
{"formula": "In2ClF", "space_group": "P2_1/m", "property": "Bader charges", "method": {"name": "r²SCAN+rVV10, with Bader's analysis of the density", "program": "our DFT code", "known_error": "In our tests on over 100 crystals, our DFT code's and VASP's mean charges of an element differed by 0.01 e in the median, and by about 0.3 e at most, in perchlorates, where our DFT code's match a calculation with all the electrons."}, "notes": ["Sites are numbered by element in the order of the structure's list, and are given only where an element's atoms differ by 0.05 e or more.", "A Bader charge is not an oxidation state: in a salt it's usually smaller, and in an alloy it also counts how the atoms share the space.", "Our own script averages the atoms' charges, and gives any maximum of the density on a bond between two like atoms of a non-metal or metalloid to those atoms."], "caution": "The crystal's structure or ground state is in some doubt; see the notes after the results.", "values": {"mean_charges_e": {"In": 0.78, "Cl": -0.72, "F": -0.84}, "charges_of_unlike_sites_e": {"In1": 0.7, "In2": 0.85}, "mean_basin_volumes_Å3": {"In": 25.6, "Cl": 29.0, "F": 14.3}}, "structure": {"cell": {"a": 6.403, "b": 3.94, "c": 7.513, "beta": 93.86}, "sites": [["In", "2e", 0.0532, 0.25, 0.1883], ["In", "2e", 0.3838, 0.25, 0.7822], ["Cl", "2e", 0.7719, 0.25, 0.5865], ["F", "2e", 0.4064, 0.25, 0.1141]], "relaxed_in": "r²SCAN+rVV10", "starting_structure": "a calculated one from the Alexandria database"}, "ground_state": {"method": "r²SCAN+rVV10", "program": "our DFT code", "energy_above_hull_meV_per_atom": 41, "magnetic_order": "none"}, "notes_on_the_results": {"notes": ["The remaining notes are on the crystal's structure and ground state.", "In r²SCAN+rVV10, a gap as narrow as this crystal's is often half the real one, or less."]}, "run_times": {"this_property": ["Our DFT code, r²SCAN+rVV10 single point with Bader charges (8 atoms, 210 k-points): 27 s on 4 vCPUs (Intel Xeon)."]}}